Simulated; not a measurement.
{"step": "CHNH* → CNH* + H*", "face": "TiSi(210)", "about": "Part of a network of reactions for the thermal atomic layer deposition of TiSi on itself. The slab was cut from the crystal at rev-vdW-DF2's lattice (a = 6.520, b = 3.632, c = 4.994 Å), and is 8.2 Å thick, with its lowest 56% of atoms held and Si outermost. In rev-vdW-DF2 it had the lowest surface energy of 38 endings of 9 low-index faces that aren't polar, each in its smallest cell, at chemical potentials midway between those of the film's equilibria with its two neighbouring solids. In rev-vdW-DF2's tests of this slab with Cl, CO and an adatom, a finer k-mesh than the energies' moved an energy of adsorption by up to 0.005 eV (0.3%), a wider cell (where the site was the same) by 0.006 eV (0.4%), and more held layers by 0.03 eV (1.6%), where the percentages are of those energies' mean size.", "method": "Plane-wave PAW DFT in our DFT code. rev-vdW-DF2 made the structures and vibrations, from starts that learned potentials proposed, and r²SCAN+rVV10, optB88-vdW and RPBE are single points on those structures. optB88-vdW is close kin to rev-vdW-DF2, so their agreement shows little, and RPBE has no dispersion, so it binds large fragments too weakly. A star marks what is adsorbed. Each fragment is alone in its cell on a clean face, where a film that grows is crowded and rough. Energies are electronic, with no zero-point energy unless they say so. The slab is Ti32Si32, with its lowest 36 atoms held, in a cell of 0.97 nm² by 25 Å, with a dipole correction. Its k-mesh is 2×2 shifted for structures and 3×3 shifted for energies, which are extrapolated from a Gaussian smearing of 0.2 eV. Each energy had a search for lower electronic states. rev-vdW-DF2's also tested for a magnet, and the other methods have spin only where it found one. Wavenumbers are with the slab held still, so by the reduced mass the stretch of a bond to one of its atoms is too low, by up to about half where that atom is much the lighter. Reactants and products are each at their lowest found, and apart, from runs that aren't among those timed here. Atoms count as bonded within 1.22 times the sum of their covalent radii plus 0.1 Å, and hollows of different stacking aren't told apart.", "search": "The learned potential PET-MAD began 18 scans and 40 guesses with the bonds half made, and refined the lowest, which it also tried at 24 other places. Another learned potential climbed from 32 copies of the lowest tops. DFT tried 3 of the lowest paths, and a lower one may exist. Moves between sites and conformers are taken to be faster than the step. One calculator jumped between all these structures, which is the likely cause of any warning on its trajectory's energy.", "known_errors": ["Against 15 barriers of small molecules on Ru, Rh, Ir and NiAl, derived from measurements (three are those of functionals that match molecular beams, one of them RPBE), the mean absolute error was 0.41 eV (46% of the mean size) in rev-vdW-DF2, 0.50 (55%) in r²SCAN+rVV10, 0.35 (39%) in optB88-vdW and 0.16 (18%) in RPBE. On average rev-vdW-DF2 put the 7 from the gas 0.56 eV (77%) too low, the 5 splittings on the surface 0.29 eV (31%) too low and the 3 recombinations 0.28 eV (22%) too high. In rev-vdW-DF2, 29 differences between them of over 0.2 eV (0.87 on average) were 58% off, and 86% had the right sign. So rev-vdW-DF2 missed our pass mark (0.2 eV and 25%, with differences under 50% off and 85% right in sign). RPBE met it. Trends between faces are barely tested. No measured case had a halogen, a precursor or a large ligand, or was on Mo or a silicide.", "A random 162 steps were searched again on PET-MAD alone, about three times as hard and from another seed. In rev-vdW-DF2 its top was over 0.1 eV lower (about 14% of a typical barrier) in 24, and that much higher in 11. Only 10 of the lower ones were converged saddles that lead to the products, and those were at most 0.5 eV lower.", "As a test of the program alone, VASP made r²SCAN+rVV10 single points on the same structures for 1099 steps of smaller fragments without spin. Its barriers differed from our DFT code's by a mean 0.004 eV (0.6% of their mean size), and by at most 0.03."], "outcome": "The top is a saddle that was converged on DFT's forces, with a negative curvature along its mode. DFT relaxations from its two sides gave the structures before and after it. Those could stop at 0.05 eV/Å, so either may be a shelf and no true minimum.", "top_above_the_reactants_eV": {"rev-vdW-DF2": 0.86, "r²SCAN+rVV10": 0.93, "optB88-vdW": 0.92, "RPBE": 0.88, "range": "0.07 eV, 8% of their mean size (0.07 eV without RPBE)"}, "reaction_energy_eV": {"rev-vdW-DF2": 0.37, "r²SCAN+rVV10": 0.47, "optB88-vdW": 0.44, "RPBE": 0.55, "range": "0.18 eV, 39% of their mean size (0.10 eV without RPBE)", "signs": "agree"}, "rates": {"about": "By transition-state theory, at kT/h over the highest in free energy of the top and the two sides, with no tunnelling, diffusion or count of equivalent paths. Where two fragments meet, a constant is per site, and is to be multiplied by both coverages. The adsorbate's atoms vibrate harmonically on a rigid slab, with imaginary modes and those under 50 cm⁻¹ raised to that, which understates the entropy of what is loosely bound.", "°C": [200, 300, 400], "forward": {"rev-vdW-DF2_zero_point_change_to_the_top_eV": -0.2, "rev-vdW-DF2_prefactor_over_the_top_at_300_°C_per_s": "3.1e+13", "log10_rate_constant_per_s": {"rev-vdW-DF2": [6.4, 7.8, 8.7], "r²SCAN+rVV10": [5.6, 7.1, 8.2], "optB88-vdW": [5.7, 7.2, 8.2], "RPBE": [6.2, 7.6, 8.6], "range": [0.8, 0.7, 0.5], "range_without_RPBE": [0.8, 0.7, 0.5]}}, "backward": {"rev-vdW-DF2_zero_point_change_to_the_top_eV": -0.07, "rev-vdW-DF2_prefactor_over_the_top_at_300_°C_per_s": "3.0e+13", "log10_rate_constant_per_s": {"rev-vdW-DF2": [9.0, 9.8, 10.5], "r²SCAN+rVV10": [9.2, 10.0, 10.6], "optB88-vdW": [8.9, 9.8, 10.4], "RPBE": [10.6, 11.2, 11.6], "range": [1.7, 1.4, 1.2], "range_without_RPBE": [0.3, 0.2, 0.2]}}}, "in_rev-vdW-DF2": {"apart": {"CHNH*": "C to 1 Si and 1 Ti; N to 2 Ti", "CNH*": "C to 1 Si and 2 Ti; N to 2 Ti", "H*": "H to 1 Si and 2 Ti"}, "along_the_path": {"before": {"eV_against_the_top_on_the_structures_mesh": -0.54, "parting_C1–H2_Å": 1.12, "bonded": "C to 2 Ti; N to 1 Ti"}, "top": {"eV_against_the_top_on_the_structures_mesh": 0.0, "parting_C1–H2_Å": 1.52, "bonded": "C to 2 Ti; H to 1 Ti; N to 1 Ti"}, "after": {"eV_against_the_top_on_the_structures_mesh": -0.31, "parting_C1–H2_Å": 2.55, "bonded": "C to 1 Si and 2 Ti; H to 1 Si and 2 Ti; N to 1 Ti"}}, "at_the_top": {"bonds_to_the_slab_Å": {"C1–Ti(s)": [1.99, 2.2], "H2–Ti(s)": [1.82], "N3–Ti(s)": [2.07]}, "own_bonds_Å": {"C1–N3": 1.29, "N3–H4": 1.02}, "bader_charge_e": -1.08, "bader_charges_e": {"C1": -0.0, "H2": -0.19, "N3": -1.29, "H4": 0.41}, "work_function_eV": {"clean": 4.59, "with_it": 4.25}, "d_band_centre_of_the_bonded_atoms_when_clean_eV": 1.05, "largest_move_of_a_slab_atom_Å": 0.28, "wavenumbers_cm-1": "874i 142 271 287 382 431 476 607 989 1426 1471 3419", "structure_Å": "C1 0.00 0.00 0.91; H2 0.50 -1.42 0.70; N3 -1.05 0.24 1.62; H4 -1.18 0.01 2.61; Ti(s) 1.13 -0.41 -0.68; Ti(s) -1.66 0.85 -0.26"}}, "run_times": ["a search for a fragment's poses with the learned potential PET-MAD (68 atoms): 117 s on 16 vCPUs (AMD EPYC).", "a search for a step's saddles with the learned potential PET-MAD (68 atoms): 516 s on 16 vCPUs (AMD EPYC).", "rev-vdW-DF2 search for a saddle and its ends in our DFT code, with the learned potential PET-MAD choosing the steps (68 atoms): 481 s on 16 vCPUs (AMD EPYC).", "rev-vdW-DF2 relaxation of a slab in our DFT code (64 atoms): 52 s on 16 vCPUs (Intel Xeon).", "rev-vdW-DF2 single point on a slab in our DFT code, with a search for lower electronic states, 3 runs (64 to 68 atoms): 60 to 227 s each on 16 vCPUs (AMD EPYC, Intel Xeon).", "r²SCAN+rVV10 single point on a slab in our DFT code, with a search for lower electronic states, 2 runs (64 to 68 atoms): 306 to 346 s each on 16 vCPUs (Intel Xeon).", "optB88-vdW single point on a slab in our DFT code, with a search for lower electronic states, 2 runs (64 to 68 atoms): 29 to 72 s each on 16 vCPUs (AMD EPYC, Intel Xeon).", "RPBE single point on a slab in our DFT code, with a search for lower electronic states, 2 runs (64 to 68 atoms): 32 to 86 s each on 16 vCPUs (Intel Xeon).", "searches for saddles and their ends with a learned potential, and not DFT (68 atoms): 14 s on one shared H100.", "rev-vdW-DF2 force constants of an adsorbate by finite differences in our DFT code (68 atoms): 286 s on 16 vCPUs (AMD EPYC)."]}